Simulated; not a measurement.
{"material": "ScGe on AlN(0001)", "family": "contacts to nitride semiconductors", "design": {"semiconductor": "AlN", "face": "(0001)", "contact": "ScGe"}, "name": "ScGe on AlN(0001)", "semiconductor": "AlN", "semiconductor_face": "(0001)", "contact": "ScGe", "contact_structure": "CrB type", "contact_space_group": "Cmcm", "spin": "none, so any magnetic order is left out", "terminating_element": null, "segregated_element": null, "method": "Periodic cells of alternating semiconductor and contact, each with two interfaces and its own orientation of the contact, which takes the strain. The learned potential PET-MAD chose each cell's endings and arrangement. Our DFT code then relaxed all but the semiconductor's middle in r²SCAN (PAW, 480 eV). A barrier joins r²SCAN's Fermi level to the bulk's HSE06 band edges through the electrostatic potential in that middle, with spin–orbit coupling in the valence edge. It is the named face's, and the interface energy is the mean of that face's and the opposite one's. The interface energy is against the bulk semiconductor and the strained contact, whose strain energy is the learned potential's, at the chemical potentials given, which are in the middle of any range that is left free, and against the pure element for any added atoms. That with no reservoir has each cell at the potentials that favour it least, of those that the two crystals allow. A relaxation has settled once its forces are under 0.12 eV/Å and the next step promises under 0.03 eV, or once they are under 0.35 eV/Å and two steps have gained under 0.03 eV.", "check_against_measurements": {"summary": "This method failed its comparison with measurements on such contacts. Against published electron barriers of 13 contacts on GaN and AlN, it was 1.16 eV off (root mean square), though studies of n-type and p-type layers differ by more than that among themselves. Within one study, the difference between two contacts was 1.00 eV off, which is worse than the 0.42 eV of predicting none. AlGaN₂, BN, most compounds and interface energies are unchecked. That comparison came before the search was made to favour stoichiometric faces, and a rerun of most of its cases was still worse than predicting none. The calculated gaps of GaN and AlN are 3.15 and 5.61 eV, against a measured 3.43 (Liu et al., MRS Proceedings) and 6.02 (Physical Review B 82, 075208, 2010). So these values are this method's, and aren't known to be a real contact's.", "properties": {}}, "notes": ["on this polar face the barrier is rough, as the potential's slope in the semiconductor's middle is followed in a straight line to the face", "every interface is clean and at 0 K; the search lets the outer 3 to 4 Å of each crystal mix, which for a reactive metal can take up most or all of the contact, as that may be only 11 Å thick", "the search is short and can miss the lowest arrangement, and the barriers have no image lowering or band bending", "the k-mesh is shifted to leave out the zone's centre, so states at a band's very edge aren't sampled; a negative barrier means that the Fermi level lies in the band, and its size is rough", "VASP supplied the band edges' small steps from the k-mesh to the true extrema, and the spin–orbit shift", "in choosing the cells, any more or less N than a stoichiometric face has was priced at whichever end of the semiconductor's range of chemical potentials favours it least", "the search could add or remove outer atoms, so the element that meets the contact needn't be the one that usually ends this face"], "electron_barrier_eV": 2.14, "hole_barrier_eV": 3.47, "hse06_band_gap_eV": 5.61, "interface_energy_J_per_m2": 1.81, "interface_energy_with_no_reservoir_J_per_m2": 2.11, "values_are": "means over the cells", "cells_without_a_result": 0, "barrier_standard_error_eV": 0.14, "barrier_standard_error_is": "from the 0.27 eV by which such a contact's cells usually scatter", "chemical_potentials_against_the_elements_eV": {"Al": -1.63, "N": -1.63, "Sc": -0.91, "Ge": -0.91}, "cells": [{"contact_face": "(010)", "contact_strains_percent": [2.4, -5.5], "area_angstrom2": 58.5, "formula": "Al63Ge28N63Sc28", "electron_barrier_eV": 2.13, "hole_barrier_eV": 3.48, "interface_energy_J_per_m2": 1.61, "rough_electron_barrier_at_the_opposite_face_eV": 2.84, "k_mesh": [4, 4, 1], "largest_force_eV_per_angstrom": 0.084, "relaxation_settled": true, "thickest_mixed_layer_angstrom": 0.0, "contact_atoms": 56, "contact_atoms_over_3.6_angstrom_from_the_semiconductors": 40, "structure_from_the_learned_potential": {"lattice_angstrom": [[-1.553, 8.069, 0.0], [-6.212, -5.38, 0.0], [-1.087, 0.75, 40.91]], "species": ["Sc", "Sc", "Sc", "Sc", "Ge", "Ge", "Ge", "Ge", "Ge", "Ge", "Ge", "Ge", "Sc", "Sc", "Sc", "Sc", "N", "N", "N", "N", "N", "N", "N", "Al", "Al", "Al", "Al", "Al", "Al", "Al", "N", "N", "N", "N", "N", "N", "N", "Al", "Al", "Al", "Al", "Al", "Al", "Al", "N", "N", "N", "N", "N", "N", "N", "Al", "Al", "Al", "Al", "Al", "Al", "Al", "N", "N", "N", "N", "N", "N", "N", "Al", "Al", "Al", "Al", "Al", "Al", "Al", "N", "N", "N", "N", "N", "N", "N", "Al", "Al", "Al", "Al", "Al", "Al", "Al", "N", "N", "N", "N", "N", "N", "N", "Al", "Al", "Al", "Al", "Al", "Al", "Al", "N", "N", "N", "N", "N", "N", "N", "Al", "Al", "Al", "Al", "Al", "Al", "Al", "N", "N", "N", "N", "N", "N", "N", "Al", "Al", "Al", "Al", "Al", "Al", "Al", "N", "N", "N", "N", "N", "N", "N", "Al", "Al", "Al", "Al", "Al", "Al", "Al", "Ge", "Ge", "Ge", "Ge", "Sc", "Sc", "Sc", "Sc", "Sc", "Sc", "Sc", "Sc", "Ge", "Ge", "Ge", "Ge", "Ge", "Ge", "Ge", "Ge", "Sc", "Sc", "Sc", "Sc", "Sc", "Sc", "Sc", "Sc", "Ge", "Ge", "Ge", "Ge", "Ge", "Ge", "Ge", "Ge", "Sc", "Sc", "Sc", "Sc"], "cartesian_positions_angstrom": [[-2.455, -0.376, -15.327], [-1.654, 4.975, -15.293], [-4.802, 2.326, -15.286], [-5.559, -3.074, -15.242], [-2.073, 2.306, -14.98], [-4.351, 5.011, -14.945], [-5.141, -0.359, -14.91], [-7.527, 2.316, -14.893], [-4.032, -1.81, -13.181], [-3.265, 3.573, -13.189], [-6.406, 0.911, -13.171], [-1.003, 0.986, -13.161], [-2.896, 6.186, -12.327], [-3.755, 0.856, -12.238], [-6.538, -1.744, -11.852], [-6.194, 3.494, -11.838], [-4.712, 2.673, -10.37], [-4.729, -2.795, -10.361], [-7.683, 2.675, -10.312], [-3.118, 0.077, -10.318], [-6.208, -0.158, -10.295], [-3.106, 5.483, -10.3], [-1.522, 2.757, -10.248], [-4.633, 4.511, -9.71], [-4.616, -0.957, -9.695], [-6.202, 1.66, -9.675], [-3.096, 1.876, -9.665], [-1.541, -0.799, -9.661], [-6.253, -3.627, -9.598], [-1.61, 4.531, -9.588], [-4.656, 4.484, -7.818], [-4.64, -0.92, -7.799], [-6.202, 1.761, -7.787], [-3.11, 1.811, -7.786], [-1.552, -0.872, -7.782], [-6.219, -3.598, -7.736], [-1.571, 4.498, -7.73], [-4.666, 2.692, -7.182], [-3.11, 0.012, -7.177], [-4.653, -2.7, -7.17], [-6.197, -0.02, -7.163], [-3.123, 5.4, -7.16], [-7.751, 2.673, -7.158], [-1.56, 2.694, -7.149], [-4.655, -2.693, -5.282], [-6.204, -0.007, -5.277], [-3.109, 0.004, -5.287], [-4.662, 2.693, -5.29], [0.005, -0.008, -5.274], [-1.556, 2.689, -5.268], [-3.115, 5.385, -5.277], [-6.211, -3.589, -4.676], [-1.555, 4.486, -4.676], [-4.655, -0.901, -4.672], [-6.208, 1.788, -4.673], [-1.556, -0.892, -4.673], [-3.111, 1.795, -4.674], [-4.66, 4.481, -4.67], [-6.212, -3.586, -2.781], [-1.553, 4.483, -2.781], [-4.659, -0.897, -2.781], [-6.212, 1.793, -2.781], [-1.553, -0.897, -2.781], [-3.106, 1.793, -2.781], [-4.659, 4.483, -2.781], [-4.659, -2.69, -2.193], [-6.212, 0.0, -2.193], [-3.106, 0.0, -2.193], [-4.659, 2.69, -2.193], [0.0, 0.0, -2.193], [-1.553, 2.69, -2.193], [-3.106, 5.38, -2.193], [-4.659, -2.69, -0.294], [-6.212, 0.0, -0.294], [-3.106, 0.0, -0.294], [-4.659, 2.69, -0.294], [0.0, 0.0, -0.294], [-1.553, 2.69, -0.294], [-3.106, 5.38, -0.294], [-6.212, -3.586, 0.294], [-1.553, 4.483, 0.294], [-4.659, -0.897, 0.294], [-6.212, 1.793, 0.294], [-1.553, -0.897, 0.294], [-3.106, 1.793, 0.294], [-4.659, 4.483, 0.294], [-6.212, -3.586, 2.193], [-1.553, 4.483, 2.193], [-4.659, -0.897, 2.193], [-6.212, 1.793, 2.193], [-1.553, -0.897, 2.193], [-3.106, 1.793, 2.193], [-4.659, 4.483, 2.193], [-4.659, -2.69, 2.781], [-6.212, 0.0, 2.781], [-3.106, 0.0, 2.781], [-4.659, 2.69, 2.781], [0.0, 0.0, 2.781], [-1.553, 2.69, 2.781], [-3.106, 5.38, 2.781], [-4.663, -2.685, 4.69], [-6.21, 0.005, 4.689], [-3.108, -0.006, 4.696], [-4.663, 2.688, 4.694], [0.004, 0.006, 4.694], [-1.547, 2.689, 4.691], [-3.103, 5.376, 4.693], [-6.207, -3.583, 5.272], [-1.544, 4.482, 5.258], [-4.668, -0.896, 5.268], [-6.216, 1.791, 5.27], [-1.546, -0.896, 5.252], [-3.103, 1.794, 5.248], [-4.666, 4.486, 5.251], [-3.099, 1.792, 7.158], [-4.669, 4.486, 7.164], [-1.538, -0.897, 7.165], [-1.534, 4.483, 7.173], [-4.676, -0.894, 7.198], [-6.222, 1.791, 7.202], [-6.2, -3.574, 7.205], [-3.101, -0.008, 7.695], [-3.1, 5.366, 7.692], [-4.652, 2.69, 7.706], [-1.557, 2.697, 7.735], [-0.005, 0.016, 7.752], [-4.645, -2.68, 7.77], [-6.221, 0.006, 7.779], [-3.085, -0.037, 9.596], [-3.1, 5.341, 9.583], [-4.634, 2.677, 9.614], [-1.58, 2.698, 9.658], [-0.025, 0.044, 9.715], [-4.622, -2.664, 9.755], [-6.233, 0.035, 9.786], [-3.108, 1.734, 10.196], [-1.561, -0.956, 10.184], [-6.209, 1.877, 10.274], [-4.613, 4.445, 10.249], [-6.226, -3.521, 10.297], [-4.634, -0.834, 10.311], [-1.593, 4.472, 10.328], [-2.875, 5.864, 12.536], [-3.749, 0.661, 12.592], [-5.692, 2.828, 12.671], [-6.548, -2.467, 12.673], [-6.426, 0.194, 13.055], [-0.804, 0.345, 13.144], [-3.932, -2.338, 13.145], [-2.988, 3.226, 13.184], [-3.55, 0.391, 15.41], [-2.774, 5.78, 15.42], [-5.875, 3.062, 15.434], [-6.639, -2.319, 15.446], [-6.266, 0.375, 15.878], [-3.924, -2.306, 15.892], [-0.833, 0.384, 15.9], [-3.152, 3.081, 15.92], [-7.43, 1.719, 17.735], [-4.32, 4.421, 17.748], [-1.991, 1.726, 17.749], [-5.102, -0.964, 17.735], [-2.382, -0.963, 18.201], [-5.485, -3.657, 18.205], [-4.711, 1.724, 18.191], [-1.602, 4.415, 18.21], [-7.428, 1.725, 20.501], [-4.323, 4.415, 20.504], [-1.993, 1.724, 20.506], [-5.098, -0.965, 20.501], [-2.379, -0.964, 20.966], [-5.489, -3.652, 20.974], [-4.713, 1.727, 20.962], [-1.602, 4.416, 20.975], [-2.771, 5.763, 22.81], [-5.88, 3.067, 22.812], [-3.548, 0.378, 22.797], [-6.652, -2.311, 22.827], [-3.936, -2.313, 23.25], [-0.829, 0.38, 23.268], [-6.266, 0.378, 23.26], [-3.158, 3.069, 23.239]]}, "structure_relaxed_in_r2scan": {"lattice_angstrom": [[-1.553, 8.069, 0.0], [-6.212, -5.38, 0.0], [-1.094, 0.716, 40.852]], "species": ["Sc", "Sc", "Sc", "Sc", "Ge", "Ge", "Ge", "Ge", "Ge", "Ge", "Ge", "Ge", "Sc", "Sc", "Sc", "Sc", "N", "N", "N", "N", "N", "N", "N", "Al", "Al", "Al", "Al", "Al", "Al", "Al", "N", "N", "N", "N", "N", "N", "N", "Al", "Al", "Al", "Al", "Al", "Al", "Al", "N", "N", "N", "N", "N", "N", "N", "Al", "Al", "Al", "Al", "Al", "Al", "Al", "N", "N", "N", "N", "N", "N", "N", "Al", "Al", "Al", "Al", "Al", "Al", "Al", "N", "N", "N", "N", "N", "N", "N", "Al", "Al", "Al", "Al", "Al", "Al", "Al", "N", "N", "N", "N", "N", "N", "N", "Al", "Al", "Al", "Al", "Al", "Al", "Al", "N", "N", "N", "N", "N", "N", "N", "Al", "Al", "Al", "Al", "Al", "Al", "Al", "N", "N", "N", "N", "N", "N", "N", "Al", "Al", "Al", "Al", "Al", "Al", "Al", "N", "N", "N", "N", "N", "N", "N", "Al", "Al", "Al", "Al", "Al", "Al", "Al", "Ge", "Ge", "Ge", "Ge", "Sc", "Sc", "Sc", "Sc", "Sc", "Sc", "Sc", "Sc", "Ge", "Ge", "Ge", "Ge", "Ge", "Ge", "Ge", "Ge", "Sc", "Sc", "Sc", "Sc", "Sc", "Sc", "Sc", "Sc", "Ge", "Ge", "Ge", "Ge", "Ge", "Ge", "Ge", "Ge", "Sc", "Sc", "Sc", "Sc"], "cartesian_positions_angstrom": [[-2.455, -0.386, -15.341], [-1.673, 4.983, -15.321], [-4.792, 2.308, -15.318], [-5.563, -3.074, -15.289], [-2.063, 2.301, -14.948], [-4.37, 4.994, -14.948], [-5.157, -0.375, -14.911], [-7.512, 2.309, -14.88], [-4.04, -1.804, -13.15], [-3.284, 3.59, -13.155], [-6.399, 0.908, -13.147], [-0.982, 0.973, -13.141], [-2.889, 6.194, -12.277], [-3.724, 0.842, -12.24], [-6.581, -1.744, -11.901], [-6.126, 3.532, -11.903], [-4.708, 2.678, -10.338], [-4.721, -2.79, -10.323], [-7.694, 2.672, -10.264], [-3.116, 0.076, -10.298], [-6.218, -0.144, -10.237], [-3.103, 5.483, -10.251], [-1.518, 2.761, -10.203], [-4.632, 4.51, -9.704], [-4.627, -0.955, -9.706], [-6.208, 1.675, -9.684], [-3.093, 1.88, -9.664], [-1.54, -0.794, -9.643], [-6.245, -3.628, -9.609], [-1.602, 4.529, -9.574], [-4.656, 4.483, -7.792], [-4.637, -0.921, -7.781], [-6.201, 1.765, -7.765], [-3.111, 1.811, -7.767], [-1.555, -0.87, -7.75], [-6.216, -3.596, -7.72], [-1.572, 4.499, -7.698], [-4.667, 2.691, -7.186], [-3.113, 0.013, -7.18], [-4.653, -2.699, -7.177], [-6.193, -0.018, -7.176], [-3.124, 5.4, -7.163], [-7.748, 2.676, -7.167], [-1.558, 2.693, -7.159], [-4.656, -2.692, -5.272], [-6.204, -0.007, -5.27], [-3.109, 0.006, -5.275], [-4.66, 2.694, -5.278], [0.006, -0.009, -5.265], [-1.555, 2.688, -5.261], [-3.115, 5.387, -5.265], [-6.211, -3.59, -4.686], [-1.554, 4.485, -4.688], [-4.655, -0.899, -4.682], [-6.207, 1.787, -4.684], [-1.556, -0.891, -4.682], [-3.109, 1.796, -4.683], [-4.66, 4.483, -4.68], [-6.212, -3.586, -2.781], [-1.553, 4.483, -2.781], [-4.659, -0.897, -2.781], [-6.212, 1.793, -2.781], [-1.553, -0.897, -2.781], [-3.106, 1.793, -2.781], [-4.659, 4.483, -2.781], [-4.659, -2.69, -2.193], [-6.212, 0.0, -2.193], [-3.106, 0.0, -2.193], [-4.659, 2.69, -2.193], [0.0, 0.0, -2.193], [-1.553, 2.69, -2.193], [-3.106, 5.38, -2.193], [-4.659, -2.69, -0.294], [-6.212, 0.0, -0.294], [-3.106, 0.0, -0.294], [-4.659, 2.69, -0.294], [0.0, 0.0, -0.294], [-1.553, 2.69, -0.294], [-3.106, 5.38, -0.294], [-6.212, -3.586, 0.294], [-1.553, 4.483, 0.294], [-4.659, -0.897, 0.294], [-6.212, 1.793, 0.294], [-1.553, -0.897, 0.294], [-3.106, 1.793, 0.294], [-4.659, 4.483, 0.294], [-6.212, -3.586, 2.193], [-1.553, 4.483, 2.193], [-4.659, -0.897, 2.193], [-6.212, 1.793, 2.193], [-1.553, -0.897, 2.193], [-3.106, 1.793, 2.193], [-4.659, 4.483, 2.193], [-4.659, -2.69, 2.781], [-6.212, 0.0, 2.781], [-3.106, 0.0, 2.781], [-4.659, 2.69, 2.781], [0.0, 0.0, 2.781], [-1.553, 2.69, 2.781], [-3.106, 5.38, 2.781], [-4.662, -2.686, 4.681], [-6.211, 0.005, 4.681], [-3.109, -0.005, 4.686], [-4.664, 2.688, 4.685], [0.005, 0.005, 4.684], [-1.547, 2.689, 4.682], [-3.103, 5.375, 4.682], [-6.207, -3.584, 5.282], [-1.543, 4.482, 5.267], [-4.669, -0.897, 5.276], [-6.217, 1.791, 5.282], [-1.545, -0.897, 5.257], [-3.104, 1.795, 5.255], [-4.666, 4.485, 5.261], [-3.099, 1.792, 7.146], [-4.671, 4.485, 7.157], [-1.537, -0.899, 7.149], [-1.534, 4.483, 7.166], [-4.679, -0.895, 7.186], [-6.222, 1.792, 7.198], [-6.202, -3.579, 7.196], [-3.099, -0.011, 7.705], [-3.101, 5.367, 7.713], [-4.65, 2.689, 7.734], [-1.558, 2.696, 7.759], [-0.01, 0.012, 7.784], [-4.648, -2.681, 7.793], [-6.22, 0.008, 7.812], [-3.081, -0.047, 9.574], [-3.104, 5.337, 9.58], [-4.63, 2.671, 9.622], [-1.582, 2.692, 9.658], [-0.034, 0.039, 9.714], [-4.623, -2.667, 9.739], [-6.226, 0.037, 9.782], [-3.108, 1.713, 10.204], [-1.568, -0.969, 10.221], [-6.208, 1.886, 10.306], [-4.62, 4.439, 10.277], [-6.221, -3.521, 10.327], [-4.626, -0.842, 10.321], [-1.588, 4.472, 10.344], [-2.82, 5.794, 12.536], [-3.615, 0.453, 12.554], [-5.857, 2.968, 12.63], [-6.63, -2.431, 12.636], [-6.332, 0.239, 13.042], [-0.821, 0.337, 13.136], [-3.954, -2.363, 13.113], [-3.12, 3.13, 13.141], [-3.55, 0.336, 15.355], [-2.776, 5.73, 15.362], [-5.9, 3.04, 15.365], [-6.673, -2.331, 15.374], [-6.278, 0.35, 15.829], [-3.943, -2.34, 15.853], [-0.847, 0.35, 15.87], [-3.172, 3.039, 15.866], [-7.436, 1.691, 17.667], [-4.334, 4.389, 17.677], [-2.006, 1.699, 17.68], [-5.113, -0.992, 17.66], [-2.392, -0.995, 18.143], [-5.5, -3.682, 18.15], [-4.723, 1.696, 18.139], [-1.616, 4.386, 18.144], [-7.438, 1.694, 20.431], [-4.332, 4.385, 20.438], [-2.003, 1.692, 20.438], [-5.106, -0.995, 20.434], [-2.39, -0.996, 20.905], [-5.498, -3.684, 20.914], [-4.721, 1.696, 20.9], [-1.613, 4.384, 20.914], [-2.777, 5.73, 22.742], [-5.884, 3.037, 22.746], [-3.554, 0.349, 22.736], [-6.661, -2.343, 22.756], [-3.945, -2.338, 23.184], [-0.838, 0.349, 23.201], [-6.273, 0.348, 23.19], [-3.17, 3.037, 23.18]]}}, {"contact_face": "(111)", "contact_strains_percent": [2.9, -1.2], "area_angstrom2": 58.5, "formula": "Al63Ge18N63Sc20", "electron_barrier_eV": 1.83, "hole_barrier_eV": 3.77, "interface_energy_J_per_m2": 1.92, "rough_electron_barrier_at_the_opposite_face_eV": 2.63, "k_mesh": [6, 4, 1], "largest_force_eV_per_angstrom": 0.075, "relaxation_settled": true, "thickest_mixed_layer_angstrom": 0.0, "contact_atoms": 38, "contact_atoms_over_3.6_angstrom_from_the_semiconductors": 24, "structure_from_the_learned_potential": {"lattice_angstrom": [[0.0, 5.38, 0.0], [-10.871, -2.69, 0.0], [3.34, 1.936, 35.728]], "species": ["Sc", "Sc", "Ge", "Ge", "Ge", "Sc", "Ge", "Sc", "Sc", "Sc", "N", "N", "N", "N", "N", "N", "N", "Al", "Al", "Al", "Al", "Al", "Al", "Al", "N", "N", "N", "N", "N", "N", "N", "Al", "Al", "Al", "Al", "Al", "Al", "Al", "N", "N", "N", "N", "N", "N", "N", "Al", "Al", "Al", "Al", "Al", "Al", "Al", "N", "N", "N", "N", "N", "N", "N", "Al", "Al", "Al", "Al", "Al", "Al", "Al", "N", "N", "N", "N", "N", "N", "N", "Al", "Al", "Al", "Al", "Al", "Al", "Al", "N", "N", "N", "N", "N", "N", "N", "Al", "Al", "Al", "Al", "Al", "Al", "Al", "N", "N", "N", "N", "N", "N", "N", "Al", "Al", "Al", "Al", "Al", "Al", "Al", "N", "N", "N", "N", "N", "N", "N", "Al", "Al", "Al", "Al", "Al", "Al", "Al", "N", "N", "N", "N", "N", "N", "N", "Al", "Al", "Al", "Al", "Al", "Al", "Al", "Ge", "Ge", "Ge", "Sc", "Sc", "Ge", "Sc", "Sc", "Ge", "Sc", "Ge", "Sc", "Sc", "Sc", "Ge", "Ge", "Ge", "Ge", "Sc", "Sc", "Sc", "Sc", "Ge", "Ge", "Ge", "Ge", "Sc", "Sc"], "cartesian_positions_angstrom": [[-8.447, -0.244, -14.679], [-3.058, 3.752, -14.562], [-5.865, -1.29, -14.456], [-0.45, 2.595, -14.417], [-10.102, -1.63, -12.876], [-7.542, 2.703, -12.489], [-4.608, 2.706, -12.33], [-1.899, 1.181, -12.156], [-5.093, 0.004, -12.09], [-10.669, 0.928, -11.769], [-1.504, 2.621, -10.449], [-3.132, 0.047, -10.412], [-7.761, 2.717, -10.349], [-6.157, 0.016, -10.293], [-0.045, 5.246, -10.264], [-9.376, 0.077, -10.239], [-4.619, 2.717, -10.19], [-7.778, -0.843, -9.753], [-1.634, 4.433, -9.692], [-6.212, 1.826, -9.678], [-10.845, -1.001, -9.679], [-3.096, 1.797, -9.646], [-9.271, 1.832, -9.591], [-4.624, -0.89, -9.576], [-7.762, -0.886, -7.83], [-1.586, 4.454, -7.806], [-6.214, 1.805, -7.789], [-0.01, 1.77, -7.795], [-3.092, 1.783, -7.778], [-4.649, -0.886, -7.735], [-9.306, 1.812, -7.738], [-9.316, -0.007, -7.191], [-6.229, 0.012, -7.174], [-0.017, 5.362, -7.174], [-7.755, 2.717, -7.161], [-1.545, 2.676, -7.16], [-4.658, 2.683, -7.157], [-3.098, -0.003, -7.137], [-9.319, -0.005, -5.295], [-6.217, 0.003, -5.286], [-7.761, 2.698, -5.278], [-3.102, -0.0, -5.267], [-4.656, 2.686, -5.278], [-0.009, -0.006, -5.287], [-1.55, 2.687, -5.28], [0.003, 1.788, -4.675], [-7.768, -0.893, -4.671], [-9.318, 1.791, -4.683], [-4.664, -0.896, -4.674], [-6.214, 1.794, -4.671], [-1.552, 4.479, -4.665], [-3.104, 1.793, -4.666], [0.0, 1.793, -2.781], [-7.765, -0.897, -2.781], [-9.318, 1.793, -2.781], [-4.659, -0.897, -2.781], [-6.212, 1.793, -2.781], [-1.553, 4.483, -2.781], [-3.106, 1.793, -2.781], [-9.318, 0.0, -2.193], [-6.212, 0.0, -2.193], [-7.765, 2.69, -2.193], [-3.106, 0.0, -2.193], [-4.659, 2.69, -2.193], [0.0, 0.0, -2.193], [-1.553, 2.69, -2.193], [-9.318, 0.0, -0.294], [-6.212, 0.0, -0.294], [-7.765, 2.69, -0.294], [-3.106, 0.0, -0.294], [-4.659, 2.69, -0.294], [0.0, 0.0, -0.294], [-1.553, 2.69, -0.294], [0.0, 1.793, 0.294], [-7.765, -0.897, 0.294], [-9.318, 1.793, 0.294], [-4.659, -0.897, 0.294], [-6.212, 1.793, 0.294], [-1.553, 4.483, 0.294], [-3.106, 1.793, 0.294], [0.0, 1.793, 2.193], [-7.765, -0.897, 2.193], [-9.318, 1.793, 2.193], [-4.659, -0.897, 2.193], [-6.212, 1.793, 2.193], [-1.553, 4.483, 2.193], [-3.106, 1.793, 2.193], [-9.318, 0.0, 2.781], [-6.212, 0.0, 2.781], [-7.765, 2.69, 2.781], [-3.106, 0.0, 2.781], [-4.659, 2.69, 2.781], [0.0, 0.0, 2.781], [-1.553, 2.69, 2.781], [-9.325, -0.002, 4.684], [-6.201, -0.004, 4.688], [-7.763, 2.685, 4.701], [-3.107, 0.003, 4.702], [-4.65, 2.69, 4.69], [-0.009, 0.006, 4.683], [-1.556, 2.694, 4.71], [-0.003, 1.791, 5.265], [-7.764, -0.887, 5.235], [-9.337, 1.792, 5.239], [-4.652, -0.904, 5.268], [-6.194, 1.788, 5.247], [-1.553, 4.493, 5.271], [-3.109, 1.792, 5.279], [-7.764, -0.879, 7.14], [-9.35, 1.793, 7.147], [-6.186, 1.784, 7.165], [-10.869, -0.896, 7.196], [-1.543, 4.507, 7.198], [-4.652, -0.915, 7.2], [-3.112, 1.791, 7.221], [-7.773, 2.684, 7.612], [-1.552, 2.712, 7.728], [-9.311, 0.012, 7.71], [-6.207, -0.01, 7.718], [-3.108, -0.013, 7.774], [-10.864, -2.678, 7.775], [-4.662, 2.684, 7.779], [-7.788, 2.666, 9.467], [-1.548, 2.748, 9.636], [-9.294, 0.013, 9.654], [-6.231, -0.024, 9.657], [-3.116, -0.026, 9.712], [-10.835, -2.642, 9.799], [-4.683, 2.67, 9.811], [-7.773, -0.98, 10.139], [-6.323, 1.778, 10.174], [-0.007, 1.894, 10.216], [-3.053, 1.788, 10.238], [-9.235, 1.793, 10.258], [-1.532, 4.505, 10.348], [-4.693, -0.874, 10.359], [-7.59, 2.903, 12.352], [-2.18, 1.462, 12.638], [-0.142, 3.025, 12.853], [-10.43, -2.436, 12.751], [-4.892, 1.959, 12.815], [-5.363, -0.67, 13.013], [-8.08, 0.258, 13.15], [-2.646, 4.243, 13.364], [-9.977, -1.288, 15.195], [-7.368, 3.0, 15.217], [-4.521, 2.781, 15.302], [-1.908, 1.632, 15.354], [-10.663, 1.5, 15.802], [-5.24, 0.189, 15.784], [-8.066, 0.422, 15.91], [-2.612, 4.444, 16.063], [-7.194, -1.238, 17.768], [-1.722, 2.828, 17.867], [-4.573, 3.036, 17.966], [-9.997, -0.991, 17.95], [-7.931, 1.579, 18.474], [-2.476, 0.272, 18.554], [-5.345, 0.453, 18.584], [-10.734, 1.818, 18.639], [-4.418, 4.246, 20.438], [-9.872, 0.177, 20.568], [-1.844, 3.182, 20.603], [-7.274, -0.993, 20.528]]}, "structure_relaxed_in_r2scan": {"lattice_angstrom": [[0.0, 5.38, 0.0], [-10.871, -2.69, 0.0], [3.217, 2.058, 35.692]], "species": ["Sc", "Sc", "Ge", "Ge", "Ge", "Sc", "Ge", "Sc", "Sc", "Sc", "N", "N", "N", "N", "N", "N", "N", "Al", "Al", "Al", "Al", "Al", "Al", "Al", "N", "N", "N", "N", "N", "N", "N", "Al", "Al", "Al", "Al", "Al", "Al", "Al", "N", "N", "N", "N", "N", "N", "N", "Al", "Al", "Al", "Al", "Al", "Al", "Al", "N", "N", "N", "N", "N", "N", "N", "Al", "Al", "Al", "Al", "Al", "Al", "Al", "N", "N", "N", "N", "N", "N", "N", "Al", "Al", "Al", "Al", "Al", "Al", "Al", "N", "N", "N", "N", "N", "N", "N", "Al", "Al", "Al", "Al", "Al", "Al", "Al", "N", "N", "N", "N", "N", "N", "N", "Al", "Al", "Al", "Al", "Al", "Al", "Al", "N", "N", "N", "N", "N", "N", "N", "Al", "Al", "Al", "Al", "Al", "Al", "Al", "N", "N", "N", "N", "N", "N", "N", "Al", "Al", "Al", "Al", "Al", "Al", "Al", "Ge", "Ge", "Ge", "Sc", "Sc", "Ge", "Sc", "Sc", "Ge", "Sc", "Ge", "Sc", "Sc", "Sc", "Ge", "Ge", "Ge", "Ge", "Sc", "Sc", "Sc", "Sc", "Ge", "Ge", "Ge", "Ge", "Sc", "Sc"], "cartesian_positions_angstrom": [[-8.387, -0.306, -14.658], [-2.964, 3.699, -14.589], [-5.759, -1.315, -14.414], [-0.371, 2.567, -14.419], [-10.054, -1.647, -12.812], [-7.521, 2.654, -12.453], [-4.644, 2.636, -12.614], [-1.84, 1.185, -12.123], [-4.969, -0.033, -12.006], [-10.618, 0.905, -11.81], [-1.504, 2.62, -10.419], [-3.14, 0.047, -10.409], [-7.754, 2.714, -10.313], [-6.144, 0.02, -10.263], [-0.052, 5.263, -10.242], [-9.356, 0.08, -10.211], [-4.626, 2.729, -9.99], [-7.763, -0.841, -9.763], [-1.631, 4.428, -9.712], [-6.196, 1.829, -9.657], [-10.836, -0.983, -9.692], [-3.107, 1.806, -9.638], [-9.275, 1.838, -9.598], [-4.632, -0.897, -9.522], [-7.76, -0.884, -7.807], [-1.587, 4.451, -7.795], [-6.238, 1.797, -7.737], [-0.007, 1.775, -7.784], [-3.065, 1.767, -7.74], [-4.649, -0.859, -7.67], [-9.314, 1.818, -7.724], [-9.314, -0.003, -7.21], [-6.236, 0.016, -7.158], [-0.022, 5.367, -7.191], [-7.762, 2.72, -7.162], [-1.539, 2.676, -7.163], [-4.655, 2.678, -7.207], [-3.088, -0.002, -7.123], [-9.321, -0.002, -5.289], [-6.222, 0.003, -5.257], [-7.765, 2.7, -5.261], [-3.096, -0.0, -5.24], [-4.654, 2.685, -5.285], [-0.012, -0.003, -5.282], [-1.548, 2.69, -5.266], [0.004, 1.79, -4.687], [-7.772, -0.891, -4.678], [-9.32, 1.793, -4.696], [-4.664, -0.901, -4.689], [-6.21, 1.799, -4.686], [-1.548, 4.479, -4.671], [-3.106, 1.798, -4.679], [0.0, 1.793, -2.781], [-7.765, -0.897, -2.781], [-9.318, 1.793, -2.781], [-4.659, -0.897, -2.781], [-6.212, 1.793, -2.781], [-1.553, 4.483, -2.781], [-3.106, 1.793, -2.781], [-9.318, 0.0, -2.193], [-6.212, 0.0, -2.193], [-7.765, 2.69, -2.193], [-3.106, 0.0, -2.193], [-4.659, 2.69, -2.193], [0.0, 0.0, -2.193], [-1.553, 2.69, -2.193], [-9.318, 0.0, -0.294], [-6.212, 0.0, -0.294], [-7.765, 2.69, -0.294], [-3.106, 0.0, -0.294], [-4.659, 2.69, -0.294], [0.0, 0.0, -0.294], [-1.553, 2.69, -0.294], [0.0, 1.793, 0.294], [-7.765, -0.897, 0.294], [-9.318, 1.793, 0.294], [-4.659, -0.897, 0.294], [-6.212, 1.793, 0.294], [-1.553, 4.483, 0.294], [-3.106, 1.793, 0.294], [0.0, 1.793, 2.193], [-7.765, -0.897, 2.193], [-9.318, 1.793, 2.193], [-4.659, -0.897, 2.193], [-6.212, 1.793, 2.193], [-1.553, 4.483, 2.193], [-3.106, 1.793, 2.193], [-9.318, 0.0, 2.781], [-6.212, 0.0, 2.781], [-7.765, 2.69, 2.781], [-3.106, 0.0, 2.781], [-4.659, 2.69, 2.781], [0.0, 0.0, 2.781], [-1.553, 2.69, 2.781], [-9.325, -0.003, 4.676], [-6.202, -0.006, 4.679], [-7.764, 2.683, 4.689], [-3.106, 0.002, 4.693], [-4.651, 2.688, 4.681], [-0.007, 0.005, 4.674], [-1.556, 2.694, 4.7], [-0.003, 1.789, 5.274], [-7.764, -0.89, 5.243], [-9.336, 1.791, 5.25], [-4.652, -0.906, 5.278], [-6.196, 1.787, 5.256], [-1.551, 4.494, 5.28], [-3.108, 1.792, 5.29], [-7.765, -0.886, 7.131], [-9.351, 1.789, 7.142], [-6.19, 1.781, 7.153], [-10.869, -0.9, 7.183], [-1.542, 4.507, 7.188], [-4.652, -0.92, 7.189], [-3.11, 1.789, 7.21], [-7.774, 2.679, 7.64], [-1.547, 2.712, 7.751], [-9.312, 0.004, 7.738], [-6.209, -0.014, 7.741], [-3.107, -0.016, 7.8], [-10.864, -2.679, 7.811], [-4.664, 2.679, 7.811], [-7.786, 2.658, 9.476], [-1.539, 2.753, 9.628], [-9.299, 0.0, 9.648], [-6.233, -0.03, 9.641], [-3.114, -0.02, 9.706], [-10.835, -2.642, 9.794], [-4.675, 2.662, 9.788], [-7.771, -0.985, 10.175], [-6.316, 1.771, 10.211], [-0.014, 1.897, 10.265], [-3.036, 1.792, 10.255], [-9.238, 1.777, 10.283], [-1.54, 4.505, 10.4], [-4.687, -0.875, 10.368], [-7.548, 2.98, 12.382], [-2.19, 1.506, 12.617], [-0.154, 3.095, 12.9], [-10.445, -2.383, 12.726], [-4.895, 2.066, 12.816], [-5.41, -0.545, 12.955], [-8.164, 0.339, 13.14], [-2.684, 4.332, 13.376], [-10.016, -1.213, 15.143], [-7.417, 3.064, 15.22], [-4.572, 2.838, 15.306], [-1.964, 1.703, 15.312], [-10.706, 1.565, 15.782], [-5.268, 0.24, 15.779], [-8.105, 0.496, 15.898], [-2.64, 4.524, 16.05], [-7.224, -1.168, 17.77], [-1.757, 2.888, 17.834], [-4.602, 3.117, 17.967], [-10.03, -0.905, 17.912], [-7.964, 1.652, 18.465], [-2.506, 0.348, 18.522], [-5.376, 0.531, 18.574], [-10.767, 1.907, 18.604], [-4.443, 4.301, 20.446], [-9.878, 0.253, 20.539], [-1.838, 3.267, 20.559], [-7.272, -0.906, 20.543]]}}, {"contact_face": "(111)", "contact_strains_percent": [4.1, -2.4], "area_angstrom2": 58.5, "formula": "Al62Ge18N63Sc21", "electron_barrier_eV": 2.36, "hole_barrier_eV": 3.25, "interface_energy_J_per_m2": 1.63, "rough_electron_barrier_at_the_opposite_face_eV": 1.99, "k_mesh": [6, 4, 1], "largest_force_eV_per_angstrom": 0.104, "relaxation_settled": true, "thickest_mixed_layer_angstrom": 0.0, "contact_atoms": 39, "contact_atoms_over_3.6_angstrom_from_the_semiconductors": 25, "structure_from_the_learned_potential": {"lattice_angstrom": [[0.0, 5.38, 0.0], [-10.871, -2.69, 0.0], [3.83, 0.147, 35.86]], "species": ["Sc", "Sc", "Ge", "Ge", "Ge", "Ge", "Sc", "Sc", "Sc", "Sc", "N", "N", "N", "N", "N", "N", "N", "Al", "Al", "Al", "Al", "Al", "Al", "Al", "N", "N", "N", "N", "N", "N", "N", "Al", "Al", "Al", "Al", "Al", "Al", "Al", "N", "N", "N", "N", "N", "N", "N", "Al", "Al", "Al", "Al", "Al", "Al", "Al", "N", "N", "N", "N", "N", "N", "N", "Al", "Al", "Al", "Al", "Al", "Al", "Al", "N", "N", "N", "N", "N", "N", "N", "Al", "Al", "Al", "Al", "Al", "Al", "Al", "N", "N", "N", "N", "N", "N", "N", "Al", "Al", "Al", "Al", "Al", "Al", "Al", "N", "N", "N", "N", "N", "N", "N", "Al", "Al", "Al", "Al", "Al", "Al", "Al", "N", "N", "N", "N", "N", "N", "N", "Al", "Al", "Al", "Al", "Al", "Al", "Al", "N", "N", "N", "N", "N", "N", "N", "Al", "Al", "Al", "Al", "Al", "Al", "Sc", "Ge", "Ge", "Sc", "Ge", "Sc", "Sc", "Ge", "Sc", "Ge", "Sc", "Ge", "Sc", "Sc", "Sc", "Ge", "Ge", "Ge", "Ge", "Sc", "Sc", "Sc", "Sc", "Ge", "Ge", "Ge", "Ge", "Sc", "Sc"], "cartesian_positions_angstrom": [[-8.056, 2.298, -14.713], [-2.773, 3.515, -14.595], [-8.63, -0.359, -14.472], [-3.06, 0.79, -14.231], [-5.338, 3.256, -13.238], [-9.89, -1.932, -12.983], [-10.282, 0.743, -12.278], [-7.502, -1.271, -11.959], [-4.779, 0.991, -11.875], [-1.528, 0.87, -11.844], [-3.116, 0.015, -10.448], [-1.495, 2.556, -10.412], [-6.217, 0.03, -10.4], [-0.087, 5.319, -10.375], [-9.254, 0.091, -10.348], [-4.657, 2.554, -10.264], [-7.757, 2.873, -10.195], [-4.658, -0.993, -9.759], [-1.586, 4.358, -9.726], [-9.3, 1.887, -9.7], [-10.778, -0.921, -9.69], [-6.277, 1.844, -9.634], [-3.094, 1.767, -9.622], [-7.766, -0.758, -9.485], [-4.662, -0.908, -7.85], [-1.571, 4.444, -7.841], [-10.848, -0.901, -7.814], [-9.326, 1.812, -7.802], [-6.23, 1.79, -7.762], [-3.084, 1.77, -7.771], [-7.761, -0.85, -7.675], [-0.016, 5.371, -7.195], [-4.658, 2.684, -7.184], [-3.109, -0.032, -7.185], [-1.539, 2.671, -7.168], [-7.778, 2.697, -7.145], [-6.178, 0.011, -7.132], [-9.336, 0.034, -7.133], [-9.329, 0.008, -5.266], [-6.195, 0.0, -5.265], [-7.77, 2.69, -5.271], [-3.105, -0.011, -5.3], [-4.655, 2.69, -5.297], [-0.011, -0.001, -5.304], [-1.549, 2.685, -5.29], [-0.004, 1.789, -4.667], [-7.764, -0.892, -4.67], [-9.326, 1.8, -4.665], [-4.652, -0.903, -4.664], [-6.209, 1.798, -4.668], [-1.554, 4.478, -4.673], [-3.106, 1.787, -4.68], [0.0, 1.793, -2.781], [-7.765, -0.897, -2.781], [-9.318, 1.793, -2.781], [-4.659, -0.897, -2.781], [-6.212, 1.793, -2.781], [-1.553, 4.483, -2.781], [-3.106, 1.793, -2.781], [-9.318, 0.0, -2.193], [-6.212, 0.0, -2.193], [-7.765, 2.69, -2.193], [-3.106, 0.0, -2.193], [-4.659, 2.69, -2.193], [0.0, 0.0, -2.193], [-1.553, 2.69, -2.193], [-9.318, 0.0, -0.294], [-6.212, 0.0, -0.294], [-7.765, 2.69, -0.294], [-3.106, 0.0, -0.294], [-4.659, 2.69, -0.294], [0.0, 0.0, -0.294], [-1.553, 2.69, -0.294], [0.0, 1.793, 0.294], [-7.765, -0.897, 0.294], [-9.318, 1.793, 0.294], [-4.659, -0.897, 0.294], [-6.212, 1.793, 0.294], [-1.553, 4.483, 0.294], [-3.106, 1.793, 0.294], [0.0, 1.793, 2.193], [-7.765, -0.897, 2.193], [-9.318, 1.793, 2.193], [-4.659, -0.897, 2.193], [-6.212, 1.793, 2.193], [-1.553, 4.483, 2.193], [-3.106, 1.793, 2.193], [-9.318, 0.0, 2.781], [-6.212, 0.0, 2.781], [-7.765, 2.69, 2.781], [-3.106, 0.0, 2.781], [-4.659, 2.69, 2.781], [0.0, 0.0, 2.781], [-1.553, 2.69, 2.781], [-9.314, 0.005, 4.683], [-6.207, 0.001, 4.697], [-7.755, 2.692, 4.705], [-3.117, -0.002, 4.697], [-4.661, 2.688, 4.696], [-0.0, 0.002, 4.683], [-1.559, 2.684, 4.683], [0.002, 1.799, 5.241], [-7.762, -0.886, 5.262], [-9.317, 1.797, 5.251], [-4.666, -0.906, 5.28], [-6.201, 1.787, 5.28], [-1.557, 4.479, 5.238], [-3.112, 1.793, 5.266], [-1.552, 4.474, 7.137], [-10.862, -0.88, 7.147], [-9.324, 1.81, 7.165], [-7.771, -0.872, 7.18], [-3.107, 1.786, 7.193], [-4.671, -0.92, 7.217], [-6.193, 1.78, 7.222], [-0.025, 0.022, 7.687], [-7.76, 2.705, 7.703], [-3.093, -0.022, 7.713], [-1.54, 2.692, 7.714], [-9.33, 0.024, 7.725], [-6.219, -0.017, 7.794], [-4.645, 2.671, 7.805], [-7.829, 2.75, 9.58], [-0.066, 0.053, 9.592], [-3.058, -0.044, 9.617], [-1.518, 2.682, 9.631], [-9.356, 0.092, 9.696], [-6.23, -0.129, 9.749], [-4.547, 2.664, 9.81], [-9.375, 1.924, 10.099], [-2.994, 1.715, 10.198], [-1.522, 4.454, 10.263], [-4.598, -0.902, 10.279], [-7.871, -0.906, 10.264], [-0.006, 1.805, 10.304], [-6.295, 1.775, 10.542], [-9.161, -1.999, 12.429], [-3.87, -0.156, 12.655], [-9.604, 0.656, 12.807], [-1.558, 3.663, 12.834], [-4.186, 2.487, 12.981], [-1.155, 0.962, 13.289], [-6.913, 2.068, 13.305], [-6.552, -0.615, 13.35], [-8.528, 0.798, 15.279], [-9.007, -1.894, 15.292], [-3.075, 2.207, 15.357], [-3.568, -0.488, 15.398], [-5.847, 2.196, 15.96], [-0.454, 3.554, 15.792], [-0.877, 0.861, 16.062], [-6.335, -0.498, 16.099], [-2.312, -0.4, 17.865], [-7.784, -1.771, 17.849], [-8.246, 0.92, 18.024], [-2.828, 2.287, 18.017], [-5.086, -0.373, 18.582], [-10.481, -1.705, 18.675], [-0.122, 3.686, 18.661], [-5.6, 2.317, 18.751], [-1.527, 2.359, 20.4], [-6.999, 0.998, 20.568], [-7.549, -1.677, 20.624], [-2.055, -0.278, 20.59]]}, "structure_relaxed_in_r2scan": {"lattice_angstrom": [[0.0, 5.38, 0.0], [-10.871, -2.69, 0.0], [3.861, 0.162, 35.734]], "species": ["Sc", "Sc", "Ge", "Ge", "Ge", "Ge", "Sc", "Sc", "Sc", "Sc", "N", "N", "N", "N", "N", "N", "N", "Al", "Al", "Al", "Al", "Al", "Al", "Al", "N", "N", "N", "N", "N", "N", "N", "Al", "Al", "Al", "Al", "Al", "Al", "Al", "N", "N", "N", "N", "N", "N", "N", "Al", "Al", "Al", "Al", "Al", "Al", "Al", "N", "N", "N", "N", "N", "N", "N", "Al", "Al", "Al", "Al", "Al", "Al", "Al", "N", "N", "N", "N", "N", "N", "N", "Al", "Al", "Al", "Al", "Al", "Al", "Al", "N", "N", "N", "N", "N", "N", "N", "Al", "Al", "Al", "Al", "Al", "Al", "Al", "N", "N", "N", "N", "N", "N", "N", "Al", "Al", "Al", "Al", "Al", "Al", "Al", "N", "N", "N", "N", "N", "N", "N", "Al", "Al", "Al", "Al", "Al", "Al", "Al", "N", "N", "N", "N", "N", "N", "N", "Al", "Al", "Al", "Al", "Al", "Al", "Sc", "Ge", "Ge", "Sc", "Ge", "Sc", "Sc", "Ge", "Sc", "Ge", "Sc", "Ge", "Sc", "Sc", "Sc", "Ge", "Ge", "Ge", "Ge", "Sc", "Sc", "Sc", "Sc", "Ge", "Ge", "Ge", "Ge", "Sc", "Sc"], "cartesian_positions_angstrom": [[-8.086, 2.229, -14.615], [-2.786, 3.431, -14.523], [-8.633, -0.436, -14.397], [-3.039, 0.701, -14.186], [-5.292, 3.352, -13.11], [-9.897, -1.968, -12.88], [-10.316, 0.746, -12.235], [-7.518, -1.248, -11.929], [-4.835, 0.958, -11.982], [-1.561, 0.89, -11.833], [-3.106, 0.017, -10.41], [-1.49, 2.568, -10.387], [-6.228, 0.035, -10.344], [-0.082, 5.312, -10.304], [-9.257, 0.082, -10.289], [-4.655, 2.572, -10.188], [-7.757, 2.873, -10.135], [-4.665, -0.977, -9.764], [-1.588, 4.363, -9.718], [-9.29, 1.882, -9.689], [-10.778, -0.927, -9.686], [-6.267, 1.845, -9.634], [-3.105, 1.771, -9.628], [-7.759, -0.758, -9.463], [-4.662, -0.897, -7.821], [-1.574, 4.442, -7.809], [-10.848, -0.903, -7.786], [-9.329, 1.813, -7.766], [-6.228, 1.791, -7.73], [-3.08, 1.769, -7.75], [-7.761, -0.85, -7.639], [-0.02, 5.37, -7.2], [-4.656, 2.688, -7.206], [-3.11, -0.029, -7.19], [-1.539, 2.668, -7.174], [-7.775, 2.696, -7.154], [-6.177, 0.016, -7.133], [-9.336, 0.035, -7.136], [-9.331, 0.009, -5.252], [-6.194, 0.001, -5.249], [-7.77, 2.691, -5.259], [-3.104, -0.009, -5.287], [-4.653, 2.692, -5.29], [-0.013, -0.0, -5.29], [-1.549, 2.686, -5.28], [-0.004, 1.789, -4.676], [-7.764, -0.891, -4.681], [-9.326, 1.802, -4.675], [-4.65, -0.904, -4.674], [-6.208, 1.799, -4.68], [-1.555, 4.478, -4.682], [-3.107, 1.788, -4.691], [0.0, 1.793, -2.781], [-7.765, -0.897, -2.781], [-9.318, 1.793, -2.781], [-4.659, -0.897, -2.781], [-6.212, 1.793, -2.781], [-1.553, 4.483, -2.781], [-3.106, 1.793, -2.781], [-9.318, 0.0, -2.193], [-6.212, 0.0, -2.193], [-7.765, 2.69, -2.193], [-3.106, 0.0, -2.193], [-4.659, 2.69, -2.193], [0.0, 0.0, -2.193], [-1.553, 2.69, -2.193], [-9.318, 0.0, -0.294], [-6.212, 0.0, -0.294], [-7.765, 2.69, -0.294], [-3.106, 0.0, -0.294], [-4.659, 2.69, -0.294], [0.0, 0.0, -0.294], [-1.553, 2.69, -0.294], [0.0, 1.793, 0.294], [-7.765, -0.897, 0.294], [-9.318, 1.793, 0.294], [-4.659, -0.897, 0.294], [-6.212, 1.793, 0.294], [-1.553, 4.483, 0.294], [-3.106, 1.793, 0.294], [0.0, 1.793, 2.193], [-7.765, -0.897, 2.193], [-9.318, 1.793, 2.193], [-4.659, -0.897, 2.193], [-6.212, 1.793, 2.193], [-1.553, 4.483, 2.193], [-3.106, 1.793, 2.193], [-9.318, 0.0, 2.781], [-6.212, 0.0, 2.781], [-7.765, 2.69, 2.781], [-3.106, 0.0, 2.781], [-4.659, 2.69, 2.781], [0.0, 0.0, 2.781], [-1.553, 2.69, 2.781], [-9.314, 0.005, 4.671], [-6.21, 0.002, 4.687], [-7.757, 2.692, 4.692], [-3.117, -0.003, 4.682], [-4.662, 2.689, 4.681], [0.001, 0.002, 4.674], [-1.558, 2.684, 4.672], [0.004, 1.8, 5.253], [-7.765, -0.886, 5.275], [-9.316, 1.795, 5.265], [-4.667, -0.906, 5.29], [-6.202, 1.79, 5.294], [-1.556, 4.48, 5.247], [-3.114, 1.793, 5.272], [-1.553, 4.476, 7.128], [-10.863, -0.88, 7.143], [-9.324, 1.803, 7.162], [-7.779, -0.872, 7.175], [-3.108, 1.787, 7.17], [-4.668, -0.921, 7.202], [-6.196, 1.783, 7.212], [-0.022, 0.02, 7.713], [-7.762, 2.705, 7.734], [-3.096, -0.015, 7.734], [-1.547, 2.69, 7.735], [-9.333, 0.022, 7.772], [-6.22, -0.018, 7.807], [-4.641, 2.668, 7.834], [-7.83, 2.746, 9.592], [-0.06, 0.05, 9.593], [-3.074, -0.03, 9.61], [-1.528, 2.69, 9.618], [-9.356, 0.086, 9.724], [-6.23, -0.126, 9.714], [-4.55, 2.661, 9.787], [-9.375, 1.93, 10.161], [-2.993, 1.72, 10.273], [-1.539, 4.465, 10.253], [-4.609, -0.905, 10.282], [-7.849, -0.91, 10.312], [-0.026, 1.804, 10.325], [-6.292, 1.767, 10.558], [-9.227, -2.088, 12.466], [-3.967, -0.175, 12.645], [-9.625, 0.564, 12.8], [-1.584, 3.604, 12.781], [-4.226, 2.452, 12.974], [-1.202, 0.921, 13.227], [-7.006, 2.055, 13.312], [-6.58, -0.636, 13.352], [-8.505, 0.752, 15.243], [-9.007, -1.932, 15.263], [-3.057, 2.206, 15.33], [-3.568, -0.483, 15.329], [-5.853, 2.16, 15.932], [-0.449, 3.516, 15.802], [-0.871, 0.831, 15.997], [-6.309, -0.538, 16.074], [-2.31, -0.413, 17.804], [-7.767, -1.808, 17.829], [-8.22, 0.886, 18.002], [-2.796, 2.264, 18.016], [-5.068, -0.416, 18.552], [-10.468, -1.749, 18.618], [-0.106, 3.629, 18.649], [-5.59, 2.268, 18.702], [-1.536, 2.296, 20.448], [-6.983, 0.949, 20.56], [-7.489, -1.746, 20.584], [-2.048, -0.331, 20.507]]}}, {"contact_face": "(001)", "contact_strains_percent": [4.7, -1.4], "area_angstrom2": 41.8, "formula": "Al45Ge15N45Sc17", "electron_barrier_eV": 2.25, "hole_barrier_eV": 3.36, "interface_energy_J_per_m2": 2.06, "rough_electron_barrier_at_the_opposite_face_eV": 1.85, "k_mesh": [6, 4, 1], "largest_force_eV_per_angstrom": 0.077, "relaxation_settled": true, "thickest_mixed_layer_angstrom": 0.0, "contact_atoms": 32, "contact_atoms_over_3.6_angstrom_from_the_semiconductors": 24, "structure_from_the_learned_potential": {"lattice_angstrom": [[0.0, 5.38, 0.0], [-7.765, -2.69, 0.0], [2.825, 2.267, 38.147]], "species": ["Sc", "Ge", "Sc", "Ge", "Sc", "Ge", "Sc", "Sc", "N", "N", "N", "N", "N", "Al", "Al", "Al", "Al", "Al", "N", "N", "N", "N", "N", "Al", "Al", "Al", "Al", "Al", "N", "N", "N", "N", "N", "Al", "Al", "Al", "Al", "Al", "N", "N", "N", "N", "N", "Al", "Al", "Al", "Al", "Al", "N", "N", "N", "N", "N", "Al", "Al", "Al", "Al", "Al", "N", "N", "N", "N", "N", "Al", "Al", "Al", "Al", "Al", "N", "N", "N", "N", "N", "Al", "Al", "Al", "Al", "Al", "N", "N", "N", "N", "N", "Al", "Al", "Al", "Al", "Al", "N", "N", "N", "N", "N", "Al", "Al", "Al", "Al", "Al", "Ge", "Ge", "Sc", "Sc", "Ge", "Sc", "Sc", "Ge", "Ge", "Ge", "Sc", "Sc", "Ge", "Ge", "Sc", "Sc", "Ge", "Ge", "Sc", "Sc", "Ge", "Ge", "Sc", "Sc"], "cartesian_positions_angstrom": [[-3.266, 2.159, -14.357], [-0.387, 0.619, -14.378], [-7.164, 0.766, -14.292], [-4.4, -0.635, -13.947], [-1.955, -0.348, -12.399], [-1.314, 2.355, -12.336], [-6.539, -1.736, -12.136], [-4.718, 0.951, -11.734], [-3.122, 0.022, -10.398], [-6.133, -0.055, -10.374], [-0.01, 0.046, -10.351], [-4.726, 2.594, -10.343], [-1.555, 2.765, -10.242], [-0.005, 1.832, -9.682], [-3.072, 1.821, -9.663], [-4.619, -0.999, -9.67], [-1.539, 4.54, -9.641], [-6.302, 1.764, -9.633], [-4.646, -0.917, -7.802], [-3.106, 1.793, -7.795], [-7.756, -0.888, -7.798], [-1.556, 4.503, -7.78], [-6.23, 1.78, -7.779], [-1.549, 2.697, -7.169], [-6.204, -0.014, -7.163], [-3.111, 0.002, -7.158], [-4.663, 2.676, -7.163], [-0.003, 0.013, -7.152], [-6.208, -0.005, -5.286], [-3.11, 0.0, -5.284], [-4.66, 2.686, -5.288], [-0.001, 0.003, -5.28], [-1.553, 2.691, -5.29], [-0.0, 1.796, -4.666], [-4.659, -0.901, -4.666], [-6.213, 1.79, -4.668], [-1.554, 4.484, -4.668], [-3.105, 1.794, -4.668], [0.0, 1.793, -2.781], [-4.659, -0.897, -2.781], [-6.212, 1.793, -2.781], [-1.553, 4.483, -2.781], [-3.106, 1.793, -2.781], [-6.212, 0.0, -2.193], [-3.106, 0.0, -2.193], [-4.659, 2.69, -2.193], [0.0, 0.0, -2.193], [-1.553, 2.69, -2.193], [-6.212, 0.0, -0.294], [-3.106, 0.0, -0.294], [-4.659, 2.69, -0.294], [0.0, 0.0, -0.294], [-1.553, 2.69, -0.294], [0.0, 1.793, 0.294], [-4.659, -0.897, 0.294], [-6.212, 1.793, 0.294], [-1.553, 4.483, 0.294], [-3.106, 1.793, 0.294], [0.0, 1.793, 2.193], [-4.659, -0.897, 2.193], [-6.212, 1.793, 2.193], [-1.553, 4.483, 2.193], [-3.106, 1.793, 2.193], [-6.212, 0.0, 2.781], [-3.106, 0.0, 2.781], [-4.659, 2.69, 2.781], [0.0, 0.0, 2.781], [-1.553, 2.69, 2.781], [-6.209, 0.003, 4.7], [-3.108, -0.001, 4.697], [-4.665, 2.691, 4.689], [0.007, -0.006, 4.687], [-1.554, 2.69, 4.7], [0.003, 1.784, 5.248], [-4.66, -0.902, 5.265], [-6.209, 1.796, 5.27], [-1.547, 4.491, 5.253], [-3.117, 1.796, 5.251], [-7.764, -0.92, 7.159], [-1.541, 4.502, 7.174], [-3.123, 1.8, 7.168], [-4.663, -0.909, 7.193], [-6.201, 1.799, 7.209], [-1.549, 2.69, 7.668], [-3.111, 0.008, 7.709], [-6.229, -0.009, 7.722], [-7.752, 2.687, 7.764], [-4.652, 2.691, 7.776], [-1.543, 2.701, 9.543], [-6.266, -0.031, 9.624], [-3.12, 0.019, 9.628], [-7.744, 2.669, 9.775], [-4.628, 2.694, 9.801], [-1.605, 4.458, 10.161], [-4.686, -0.832, 10.223], [-3.014, 1.788, 10.236], [-0.057, 1.817, 10.27], [-6.174, 1.714, 10.323], [-1.658, 1.63, 12.551], [-5.457, 0.329, 12.56], [-4.349, 3.002, 12.753], [-0.348, 4.451, 12.857], [-2.194, 3.262, 14.516], [-7.172, -0.863, 14.52], [-3.299, 0.455, 14.559], [-6.077, 1.961, 14.628], [-1.494, 1.549, 16.424], [-5.385, 0.205, 16.44], [-0.421, 4.362, 16.445], [-4.294, 3.029, 16.449], [-2.194, 3.241, 18.293], [-6.073, 1.884, 18.309], [-3.272, 0.433, 18.293], [-7.154, -0.913, 18.302], [-1.489, 1.534, 20.154], [-5.37, 0.204, 20.164], [-0.432, 4.346, 20.174], [-4.289, 3.009, 20.158], [-2.202, 3.211, 22.056], [-6.094, 1.931, 22.003], [-3.209, 0.436, 22.043], [-7.198, -0.903, 22.029]]}, "structure_relaxed_in_r2scan": {"lattice_angstrom": [[0.0, 5.38, 0.0], [-7.765, -2.69, 0.0], [2.821, 2.296, 38.17]], "species": ["Sc", "Ge", "Sc", "Ge", "Sc", "Ge", "Sc", "Sc", "N", "N", "N", "N", "N", "Al", "Al", "Al", "Al", "Al", "N", "N", "N", "N", "N", "Al", "Al", "Al", "Al", "Al", "N", "N", "N", "N", "N", "Al", "Al", "Al", "Al", "Al", "N", "N", "N", "N", "N", "Al", "Al", "Al", "Al", "Al", "N", "N", "N", "N", "N", "Al", "Al", "Al", "Al", "Al", "N", "N", "N", "N", "N", "Al", "Al", "Al", "Al", "Al", "N", "N", "N", "N", "N", "Al", "Al", "Al", "Al", "Al", "N", "N", "N", "N", "N", "Al", "Al", "Al", "Al", "Al", "N", "N", "N", "N", "N", "Al", "Al", "Al", "Al", "Al", "Ge", "Ge", "Sc", "Sc", "Ge", "Sc", "Sc", "Ge", "Ge", "Ge", "Sc", "Sc", "Ge", "Ge", "Sc", "Sc", "Ge", "Ge", "Sc", "Sc", "Ge", "Ge", "Sc", "Sc"], "cartesian_positions_angstrom": [[-3.246, 2.184, -14.365], [-0.41, 0.636, -14.364], [-7.179, 0.763, -14.295], [-4.413, -0.623, -13.944], [-1.994, -0.378, -12.396], [-1.284, 2.329, -12.366], [-6.609, -1.742, -12.122], [-4.732, 0.969, -11.747], [-3.122, 0.021, -10.361], [-6.134, -0.047, -10.332], [-0.003, 0.042, -10.284], [-4.731, 2.596, -10.296], [-1.557, 2.774, -10.148], [-0.013, 1.837, -9.678], [-3.074, 1.822, -9.668], [-4.622, -0.992, -9.678], [-1.54, 4.545, -9.622], [-6.3, 1.761, -9.624], [-4.646, -0.917, -7.778], [-3.113, 1.788, -7.765], [-7.752, -0.886, -7.764], [-1.558, 4.515, -7.737], [-6.228, 1.777, -7.744], [-1.552, 2.7, -7.19], [-6.202, -0.015, -7.169], [-3.115, 0.005, -7.159], [-4.662, 2.676, -7.172], [-0.002, 0.017, -7.159], [-6.208, -0.004, -5.272], [-3.112, 0.001, -5.266], [-4.66, 2.688, -5.274], [0.001, 0.003, -5.265], [-1.553, 2.692, -5.281], [-0.001, 1.796, -4.68], [-4.66, -0.9, -4.676], [-6.212, 1.791, -4.68], [-1.554, 4.484, -4.682], [-3.105, 1.796, -4.681], [0.0, 1.793, -2.781], [-4.659, -0.897, -2.781], [-6.212, 1.793, -2.781], [-1.553, 4.483, -2.781], [-3.106, 1.793, -2.781], [-6.212, 0.0, -2.193], [-3.106, 0.0, -2.193], [-4.659, 2.69, -2.193], [0.0, 0.0, -2.193], [-1.553, 2.69, -2.193], [-6.212, 0.0, -0.294], [-3.106, 0.0, -0.294], [-4.659, 2.69, -0.294], [0.0, 0.0, -0.294], [-1.553, 2.69, -0.294], [0.0, 1.793, 0.294], [-4.659, -0.897, 0.294], [-6.212, 1.793, 0.294], [-1.553, 4.483, 0.294], [-3.106, 1.793, 0.294], [0.0, 1.793, 2.193], [-4.659, -0.897, 2.193], [-6.212, 1.793, 2.193], [-1.553, 4.483, 2.193], [-3.106, 1.793, 2.193], [-6.212, 0.0, 2.781], [-3.106, 0.0, 2.781], [-4.659, 2.69, 2.781], [0.0, 0.0, 2.781], [-1.553, 2.69, 2.781], [-6.209, 0.003, 4.687], [-3.109, -0.0, 4.681], [-4.663, 2.691, 4.677], [0.006, -0.005, 4.672], [-1.555, 2.69, 4.681], [0.001, 1.785, 5.262], [-4.66, -0.903, 5.279], [-6.208, 1.797, 5.285], [-1.548, 4.49, 5.265], [-3.115, 1.796, 5.267], [-7.767, -0.916, 7.149], [-1.543, 4.501, 7.158], [-3.123, 1.8, 7.163], [-4.661, -0.909, 7.185], [-6.202, 1.797, 7.199], [-1.549, 2.695, 7.707], [-3.106, 0.006, 7.746], [-6.231, -0.012, 7.748], [-7.759, 2.687, 7.797], [-4.65, 2.69, 7.813], [-1.547, 2.709, 9.558], [-6.269, -0.027, 9.626], [-3.126, 0.016, 9.632], [-7.746, 2.678, 9.734], [-4.627, 2.694, 9.796], [-1.613, 4.465, 10.281], [-4.692, -0.825, 10.262], [-3.004, 1.778, 10.278], [-0.066, 1.806, 10.303], [-6.19, 1.726, 10.324], [-1.669, 1.55, 12.533], [-5.405, 0.281, 12.595], [-4.361, 2.967, 12.784], [-0.35, 4.429, 12.907], [-2.198, 3.24, 14.553], [-7.16, -0.87, 14.535], [-3.288, 0.443, 14.589], [-6.1, 1.997, 14.671], [-1.48, 1.537, 16.446], [-5.371, 0.21, 16.463], [-0.42, 4.349, 16.481], [-4.287, 3.029, 16.464], [-2.19, 3.224, 18.321], [-6.051, 1.859, 18.338], [-3.269, 0.427, 18.316], [-7.144, -0.913, 18.34], [-1.485, 1.525, 20.187], [-5.357, 0.193, 20.19], [-0.427, 4.337, 20.197], [-4.266, 3.0, 20.203], [-2.19, 3.232, 22.1], [-6.096, 1.952, 22.021], [-3.219, 0.455, 22.092], [-7.198, -0.892, 22.051]]}}], "notes_on_the_results": {"notes": ["the search could add or remove atoms at the chemical potentials given, as if from a reservoir, and the interface energy includes what that gained; had the two crystals been their only source, with pure elements left over, the same cells would give 2.11 J/m², or less if those elements reacted in turn"]}, "run_times": ["structure search with the learned potential PET-MAD, 5 runs (122 to 185 atoms): 444 to 795 s each on 16 vCPUs (AMD EPYC, Intel Xeon).", "r²SCAN relaxation in our DFT code, 4 runs (122 to 182 atoms): 224 to 509 s each on 16 vCPUs (Intel Xeon).", "r²SCAN single point in our DFT code (182 atoms): 1,269 s on 16 vCPUs (Intel Xeon).", "r²SCAN single point in our DFT code, 3 runs (122 to 164 atoms): 113 to 551 s each on 16 vCPUs (AMD EPYC, Intel Xeon)."]}